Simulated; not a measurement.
{"formula": "BaSm2S4", "space_group": "Pnma", "property": "refractive index and optical absorption", "method": {"name": "r²SCAN+rVV10 by independent particles, moved to HSE06's gap, without excitons, local fields, phonons or spin–orbit coupling", "program": "our DFT code"}, "notes": ["The 4f electrons of Sm are held in the core, so every transition from or to them is missing, and the real crystal can absorb light below these onsets.", "The onsets share the error of HSE06's gap. In our tests on six semiconductors with 4f electrons in the core, HSE06's gap was narrower than the measured one, mostly an edge of absorption, by 0.35 eV on average and by up to 0.6.", "The remaining notes are on the crystal's structure and ground state.", "Sm is calculated as trivalent, with its 4f electrons held in the core, so their moment and levels are left out. Its PAW file is pslibrary's, regenerated with an added f projector that was set by agreement with VASP.", "Sm's empty 4f level may really lie below the conduction band, and narrow the gap.", "The gap in r²SCAN+rVV10 is usually too narrow, unless a real 4f level lies inside it."], "structure": {"cell": {"a": 12.246, "b": 4.12, "c": 14.716}, "sites": [["Ba", "4c", 0.2463, 0.25, 0.1596], ["Sm", "4c", 0.0766, 0.25, 0.3932], ["Sm", "4c", 0.0757, 0.25, 0.8961], ["S", "4c", 0.0778, 0.25, 0.5803], ["S", "4c", 0.2886, 0.25, 0.8278], ["S", "4c", 0.369, 0.25, 0.5211], ["S", "4c", 0.4835, 0.25, 0.2822]], "relaxed_in": "r²SCAN+rVV10", "starting_structure": "a measured one from the Crystallography Open Database"}, "values": {"refractive_index_at_long_wavelengths": 2.37, "electronic_permittivity": 5.6, "refractive_index_at_589_nm": 2.5, "refractive_index_at_589_nm_by_polarisation": {"along a": 2.46, "along b": 2.52, "along c": 2.51}, "birefringence_at_long_wavelengths": 0.052, "birefringence_at_589_nm": 0.064, "abbe_number": null, "onset_of_direct_absorption_at_1_per_μm_eV": 3.23, "onset_above_band_gap_eV": 0.68, "onset_of_direct_absorption_at_10_per_μm_eV": 3.85, "direct_absorption_at_589_nm_per_μm": 0, "efficiency_of_an_ideal_solar_cell_0.5_μm_thick_by_direct_absorption_percent": 3.1}, "ground_state": {"method": "r²SCAN+rVV10", "program": "our DFT code", "energy_above_hull_meV_per_atom": 0, "magnetic_order_without_4f_moments": "none"}, "notes_on_the_results": {"notes": ["Every transition is moved up by 0.55 eV, which makes the least direct gap 2.55 eV, as in HSE06. That is also its band gap.", "The transition across r²SCAN+rVV10's least direct gap, at Γ, is forbidden or nearly so: its Kane energy 2|p|²/m is under 0.01 eV. The first transition at that point whose mean Kane energy is 1 eV or more lies 1.00 eV higher.", "Direct absorption that is under 1 per μm, but can still matter in a thick piece, begins at the least direct gap of 2.55 eV.", "Some polarisation reaches 1 per μm at 3.06 eV, and at 3.38 eV all of them do, a spread of 0.32 eV. By axis, it is first reached at 3.25 eV along a, 3.38 eV along b and 3.06 eV along c.", "Up to 10 eV, the mean ε₂, smoothed, has peaks of 7.7 at 4.6 eV and 8.6 at 6.9 eV.", "The mean index rises by 0.1119 from 656 to 486 nm, for an Abbe number of 13.4, which doesn't count, since the crystal absorbs at or near those wavelengths.", "Sunlight (AM1.5G) offers 5.6 mA/cm² above the band gap of 2.55 eV, of which a film 500 nm thick on a mirror, with no reflection at its front, absorbs 1.5. With only the radiative loss of a perfect absorber with that gap, a film's efficiency would be 3.1%."], "on_the_method": {"known_error": "We have no test with 4f electrons held in the core, and in our tests on 54 other crystals with direct gaps over 1.2 eV, it missed the refractive index measured below the gap by 3% on average."}}, "run_times": {"this_property": ["Our DFT code, HSE06 single point with band energies (28 atoms, 12 k-points, bands at 2 k-points): 3.2 min on 32 vCPUs (AMD EPYC).", "Our DFT code, r²SCAN+rVV10 single point with independent-particle optics, 2 runs (28 atoms, 24 k-points): 25 s (1 k-point for the optics, 110 empty bands) and 16 min (193 empty bands) on 16 vCPUs (AMD EPYC).", "Together these used 6.0 vCPU-hours."]}}